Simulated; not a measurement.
{"formula": "Zr2Ti2C3", "space_group": "C2/m", "property": "orbital make-up of the electronic states", "method": {"name": "r²SCAN, with Löwdin's projections of the states", "program": "our DFT code", "known_error": "In our tests on 61 crystals, our DFT code and VASP agreed within 0.05 eV on a centre and 1 point on a share nine times in ten, but another choice of orbitals often changes a share by 10 to 60% of itself, and typically moves a centre by 0.1 eV, or by 0.3 for an early metal's d and 0.7 for a metal's p."}, "notes": ["Our DFT code projects the states on free atoms' orbitals, made orthogonal by Löwdin's method, and our own script averages over energy, so counts and shares are approximate.", "A shell's centre is the mean energy of the middle 80% of its filled states, over all its element's atoms, and its marks are the means around their 10% and 90% points. Its count includes its share of the bonds, so a formally empty shell has one too.", "Energies are from the Fermi level, and states are counted down to −17 eV. A shell may have gaps between its marks, so its centre is a mean and needn't be a level. Weight in a distant band can pull a mark far out, and the centre too.", "Densities of states are of both spins, and are converged to about 5%, except beside narrow peaks and in dips. Those at the Fermi level are averaged over about 0.1 eV, so beside a steep edge they take in its tail.", "The rest of the states lies in shells that aren't named, such as most elements' outer s, or in no orbital, as between the atoms. Most metals' empty p shells aren't projected on, so their neighbours' counts and shares take in part of that weight."], "structure": {"cell": {"a": 10.86, "b": 3.256, "c": 5.478, "beta": 104.39}, "sites": [["Zr", "4i", 0.3814, 0, 0.1364], ["Ti", "4i", 0.1438, 0, 0.3528], ["C", "2a", 0, 0, 0], ["C", "4i", 0.2504, 0, 0.7373]], "relaxed_in": "r²SCAN", "starting_structure": "a calculated one from the Alexandria database"}, "values": {"filled_shells": {"Zr 4d": {"electrons_per_atom": 2.8, "centre_eV": null, "lower_mark_eV": null, "upper_mark_eV": -0.6}, "Ti 3d": {"electrons_per_atom": 2.7, "centre_eV": -2.32, "lower_mark_eV": null, "upper_mark_eV": -0.4}, "C 2p": {"electrons_per_atom": 3.4, "centre_eV": -3.01, "lower_mark_eV": -4.5, "upper_mark_eV": -1.8}}, "states_at_the_fermi_level_per_eV_per_atom": 0.38, "mean_states_per_eV_per_atom_in_ranges_from_the_fermi_level": {"−1.5 to 0 eV": 0.4, "−0.3 to 0 eV": 0.41, "0 to 0.3 eV": 0.4, "0 to 1.5 eV": 0.4}, "shares_at_the_fermi_level_percent": {"Ti 3d": 52, "Zr 4d": 35, "C 2p": 9, "the rest": 5}, "states_at_the_fermi_level_per_eV_per_atom_of_its_element": {"Zr 4d": 0.46, "Ti 3d": 0.68, "C 2p": 0.076}}, "ground_state": {"method": "r²SCAN", "program": "our DFT code", "energy_above_hull_meV_per_atom": 15, "magnetic_order": "none"}, "notes_on_the_results": {"notes": ["Part of Zr 4d lies far down, among the s bands, which pull its lower mark down to −8.5 eV, and can pull its centre too, which comes out at −2.91 eV, so neither is given as a value.", "Part of Ti 3d lies far down, among the s bands, which pull its lower mark down to −6.7 eV, so that isn't given as a value.", "Within 1.5 eV of the Fermi level the density of states, per eV and atom and averaged over about 0.1 eV, is highest (0.72) at −0.90 eV. It stays above half of that from −1.13 to −0.68 eV. Within 1.5 eV of the Fermi level it is lowest (0.11) at −1.35 eV."]}, "run_times": {"this_property": ["Our DFT code, r²SCAN single point with density of states (7 atoms, 847 k-points, 5,733-point k-mesh for the density of states): 18 s on 16 vCPUs (AMD EPYC)."]}}